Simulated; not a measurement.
{"formula": "LaHCl2", "space_group": "R3m", "property": "orbital make-up of the electronic states", "method": {"name": "r²SCAN+rVV10, with Löwdin's projections of the states", "program": "our DFT code", "known_error": "In our tests on 61 crystals, our DFT code and VASP agreed within 0.05 eV on a centre and 1 point on a share nine times in ten, but another choice of orbitals often changes a share by 10 to 60% of itself, and typically moves a centre by 0.1 eV, or by 0.3 for an early metal's d and 0.7 for a metal's p."}, "notes": ["Our DFT code projects the states on free atoms' orbitals, made orthogonal by Löwdin's method, and our own script averages over energy, so counts and shares are approximate.", "A shell's centre is the mean energy of the middle 80% of its filled states, over all its element's atoms, and its marks are the means around their 10% and 90% points. Its count includes its share of the bonds, so a formally empty shell has one too.", "Energies are from the valence-band top, and states are counted down to −12 eV, or −17 for La 5d and Cl 3p. A shell may have gaps between its marks, so its centre is a mean and needn't be a level. Weight in a distant band can pull a mark far out, and the centre too.", "The shares of the highest filled and the lowest empty state are means over any states that are degenerate with them. Those within 0.3 eV can differ, since a flatter band nearby can outweigh that state.", "The rest of the states lies in shells that aren't named, such as most elements' outer s, or in no orbital, as between the atoms. Most metals' empty p shells aren't projected on, so their neighbours' counts and shares take in part of that weight.", "The d shell of La is wide enough to take in part of the neighbours' states, so its weight in the filled states can be too high.", "The f shell of La is empty in the free atom, so its count is mixed in from other states, and its weight in the filled states depends much on the projection.", "r²SCAN puts the empty f levels of La too low, so their share of the lowest empty states can be too high.", "The remaining notes are on the crystal's structure and ground state.", "The gap of a halide in r²SCAN+rVV10 is typically 25 to 35% too narrow, by our tests."], "structure": {"cell": {"a": 4.036, "c": 19.238}, "sites": [["La", "3a", 0, 0, 0], ["H", "3a", 0, 0, 0.3334], ["Cl", "3a", 0, 0, 0.5745], ["Cl", "3a", 0, 0, 0.759]], "relaxed_in": "r²SCAN+rVV10", "starting_structure": "a calculated one from the Alexandria database"}, "values": {"filled_shells": {"La 5d": {"electrons_per_atom": 1.7, "centre_eV": null, "lower_mark_eV": null, "upper_mark_eV": -0.1}, "La 4f": {"electrons_per_atom": 0.2, "centre_eV": -0.8, "lower_mark_eV": -2.0, "upper_mark_eV": -0.1}, "H 1s": {"electrons_per_atom": 1.1, "centre_eV": -0.64, "lower_mark_eV": -2.7, "upper_mark_eV": -0.1}, "Cl 3p": {"electrons_per_atom": 5.4, "centre_eV": -1.68, "lower_mark_eV": -2.6, "upper_mark_eV": -0.8}}, "shares_within_0.3_eV_of_the_valence_band_top_percent": {"H 1s": 40, "Cl 3p": 31, "La 5d": 21, "La 4f": 5, "the rest": 4}, "shares_within_0.3_eV_of_the_conduction_band_bottom_percent": {"La 4f": 85, "La 5d": 11, "Cl 3p": 2, "the rest": 2}, "shares_of_the_highest_filled_state_percent": {"Cl 3p": 43, "H 1s": 34, "La 5d": 14, "La 4f": 6, "the rest": 3}, "shares_of_the_lowest_empty_state_percent": {"La 4f": 78, "La 5d": 19, "the rest": 3}}, "ground_state": {"method": "r²SCAN+rVV10", "program": "our DFT code", "energy_above_hull_meV_per_atom": 0, "magnetic_order": "none"}, "notes_on_the_results": {"notes": ["Part of La 5d lies far down, among the s bands, which pull its lower mark down to −11.3 eV, and can pull its centre too, which comes out at −2.31 eV, so neither is given as a value."]}, "run_times": {"this_property": ["Our DFT code, r²SCAN+rVV10 single point with density of states (4 atoms, 7×7×7 k-mesh, 16×16×16 k-mesh for the density of states): 14 s on 16 vCPUs (Intel Xeon)."]}}